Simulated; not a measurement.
{"formula": "CuMg2IrO6", "space_group": "P2_1/c", "property": "relaxed structure and formation energy", "method": {"name": "r²SCAN", "program": "dft", "known_error": "On oxides and halides in our tests, it missed measured formation enthalpies by 0.07 eV per atom and volumes by 1% on average. Its competing phases and elements may have used any of our builds. Put on one zero, their energies agreed within 0.13 meV per atom in nine of ten, but about one magnetic run in fifty ended in another state."}, "notes": ["The values with spin–orbit coupling rest on a further run, with no atom moved and the spins started along c. All the others leave it out.", "The hull is built from a list of measured and predicted phases of these elements, in the same method. Most of those were relaxed by a learned potential and then loosely by DFT, which in a few left the potential's cell as it was.", "In our tests the cohesive energies of 22 transition metals missed by 0.4 eV per atom on average, and a compound carries its elements' errors in proportion.", "A label such as O1 counts that element's sites, in the structure's order.", "The formation energy is relative to fcc Cu, hcp Mg, fcc Ir and O₂ molecules.", "Our list of phases has no other structure of this formula, so none was compared.", "The relaxed crystal is itself among the listed phases, one from the Materials Project.", "Without a U, r²SCAN can turn an insulating oxide or halide with moments into a metal.", "The magnetic orders were compared without spin–orbit coupling, which is strong on Ir, and can change which is lowest.", "r²SCAN can give a metal moments that are too large, or that the real one lacks, and can choose the wrong order."], "caution": "Some of these results are doubtful; see the notes after them.", "values": {"formation_energy_eV_per_atom": -1.608, "energy_above_hull_meV_per_atom": 47, "cohesive_energy_eV_per_atom": 4.76, "band_gap_eV": 0.0, "states_at_fermi_level_per_eV_per_atom": 0.05, "unenhanced_sommerfeld_coefficient_mJ_per_K2_per_mol_of_atoms": 0.13, "density_g_per_cm3": 6.44, "volume_Å3_per_atom": 10.32, "magnetic_order": "antiferromagnetic", "kind_of_order_is_decided_in_this_method": true, "net_moment_μB_per_formula_unit": 0.0, "formation_energy_with_spin_orbit_eV_per_atom": -1.616, "band_gap_with_spin_orbit_eV": 0.0, "states_at_fermi_level_with_spin_orbit_per_eV_per_atom": 0.06, "dimensions_of_bonding": 3, "is_polar": false, "nearest_neighbours_Å": {"Cu–O": 1.85, "Ir–O": 1.91, "Mg–O": 2.0}, "neighbours": {"Cu": "6 O (2 at 1.85, 2 at 1.93 and 2 at 2.71 Å) [CuO₄ square, angles 86 to 94°; 2 more O at 3.15 Å]", "Mg": "6 O at 2.00 to 2.30 Å [distorted MgO₆ trigonal prism; 1 more O at 2.96 Å]", "Ir": "6 O (2 at 1.91, 2 at 1.92 and 2 at 2.00 Å) [IrO₆ octahedron, angles 83 to 97°]", "O1": "1 Cu at 1.85 Å, 1 Ir at 1.92 Å and 2 Mg at 2.14 and 2.30 Å", "O2": "1 Cu at 1.93 Å, 1 Ir at 2.00 Å and 2 Mg at 2.05 and 2.11 Å", "O3": "1 Ir at 1.91 Å, 2 Mg at 2.00 and 2.07 Å and 1 Cu at 2.71 Å"}, "shortest_distances_of_other_pairs_Å": {"Cu–Mg": 3.02, "Mg–Ir": 3.07, "Mg–Mg": 3.24, "Cu–Ir": 3.5}, "lowest_mixture_of_other_formulas": [{"formula": "MgIr2O6", "space_group": "P4_2/mnm", "share_of_atoms": 0.45, "formation_energy_eV_per_atom": -1.348, "structure_is_by_analogy": true}, {"formula": "MgO", "space_group": "Fm-3m", "share_of_atoms": 0.3, "formation_energy_eV_per_atom": -2.973, "structure_is_from": "the Materials Project"}, {"formula": "Cu3O4", "space_group": "P2_1/c", "share_of_atoms": 0.233, "formation_energy_eV_per_atom": -0.668, "structure_is_by_analogy": true}, {"formula": "O2", "space_group": "C2/m", "share_of_atoms": 0.017, "formation_energy_eV_per_atom": -0.028, "structure_is_from": "the Materials Project"}], "energy_above_that_mixture_meV_per_atom": 47}, "structure": {"cell": {"a": 4.816, "b": 5.075, "c": 9.626, "beta": 118.68}, "sites": [["Cu", "2a", 0, 0, 0], ["Mg", "4e", 0.2024, 0.0663, 0.7437], ["Ir", "2d", 0.5, 0, 0.5], ["O", "4e", 0.1198, 0.2054, 0.4276], ["O", "4e", 0.1958, 0.7022, 0.401], ["O", "4e", 0.4665, 0.0893, 0.2999]], "relaxed_in": "r²SCAN", "before_relaxation": {"source": "a calculated one from the Materials Project", "space_group": "P2_1/c", "cell": {"a": 5.073, "b": 5.303, "c": 9.166, "beta": 122.65}, "sites": [["Cu", "2a", 0, 0, 0], ["Mg", "4e", 0.2315, 0.0692, 0.7471], ["Ir", "2d", 0.5, 0, 0.5], ["O", "4e", 0.1123, 0.1825, 0.428], ["O", "4e", 0.2497, 0.6893, 0.421], ["O", "4e", 0.4085, 0.0734, 0.265]]}}, "notes_on_the_results": {"notes": ["DFT reaches this structure both by itself and after a learned potential has taken the relaxation's first steps. No distortion of lower symmetry was looked for, except any that an order of spins or orbitals brings, so the crystal may be unstable against one.", "The states at the Fermi level are averaged over about 0.1 eV. Its bands overlap so little that this average may be what gives it most of them, so they and the Sommerfeld coefficient are only rough.", "Through its 6 O, Cu shares edges with 4 Mg, and corners with 4 Mg and 6 Ir. Through its 6 O, Mg shares edges with 2 Cu, 2 Mg and 2 Ir, and corners with 2 Cu, 2 Mg (Mg–O–Mg 137°) and 2 Ir. Through its 6 O, Ir shares edges with 4 Mg, and corners with 6 Cu and 4 Mg.", "It has no gap, as the valence and conduction bands overlap, by at least 0.05 eV.", "With spin–orbit coupling any gap is at most 0.03 eV."]}, "run_times": {"relaxation_and_ground_state": ["The learned potential PET-MAD, first guess at the structure, which DFT may not use (20 atoms): 11 s on 4 vCPUs (Intel Xeon).", "r²SCAN single point, 2 runs (20 atoms, spin-polarised): 26 s (54 k-points) and 29 s (48 k-points) on 4 vCPUs (AMD EPYC).", "r²SCAN single point, 69 runs: from 6 s (20 atoms, 140 k-points, light settings) to 1.7 min (40 atoms, 240 k-points, spin-polarised) on 16 vCPUs, summing to 38 min.", "r²SCAN relaxation, 19 runs (spin-polarised): from 17 s (20 atoms, 90 k-points, 3 steps) to 3.3 min (40 atoms, 100 k-points, 8 steps) on 16 vCPUs (AMD EPYC), summing to 22 min.", "r²SCAN single point (20 atoms, 140 k-points, spin-polarised, light settings): 30 s on 16 vCPUs (AMD EPYC).", "r²SCAN single point with band energies, 3 runs (20 atoms, 420 k-points, spin-polarised): from 53 s (bands at 81 k-points) to 95 s (bands at 60 k-points) on 16 vCPUs, summing to 3.8 min.", "r²SCAN single point with density of states (20 atoms, 96 k-points, 768-point k-mesh for the density of states, spin-polarised): 93 s on 16 vCPUs (AMD EPYC).", "r²SCAN+SOC single point with density of states (20 atoms, 96 k-points, 768-point k-mesh for the density of states): 13 min on 16 vCPUs (AMD EPYC).", "r²SCAN+SOC single point with band energies (20 atoms, 96 k-points, bands at 17 k-points): 3.9 min on 16 vCPUs (AMD EPYC).", "Together these used 22 vCPU-hours."]}}